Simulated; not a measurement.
{"formula": "InGeF5", "space_group": "Immm", "property": "spin–orbit splittings at the band edges", "method": {"name": "r²SCAN with spin–orbit coupling", "program": "dft", "known_error": "In our tests on 11 semiconductors with no atom heavier than tellurium, r²SCAN's split-off energies were typically 5% under the measured ones (in Carrier and Wei, arXiv:cond-mat/0403409), while its gaps are usually too narrow, and its spin splittings have had only one test against measurement (Sakano et al., arXiv:1205.3005)."}, "notes": ["The bands, and so the gap, were made self-consistent with spin–orbit coupling, with no atom moved.", "The crystal has an inversion, which with time reversal keeps every level twofold, so no band's spins are split.", "Coordinates of k are in the reciprocal axes of the conventional cell.", "The remaining notes are on the crystal's structure and ground state.", "The gap of a halide in r²SCAN is typically 25 to 35% too narrow, by our tests."], "values": {"r²SCAN_gap_without_the_coupling_eV": 3.08, "r²SCAN_gap_with_the_coupling_eV": 3.08, "valence_top_at": "zone-boundary point k = (0.5, 0.5, 0)", "conduction_bottom_at": "zone-boundary point k = (0, 0.5, 0.5)", "valence_spin_splitting_meV": 0, "valence_spin_splitting_coefficient_α_eV_Å": 0, "conduction_spin_splitting_meV": 0, "conduction_spin_splitting_coefficient_α_eV_Å": 0}, "structure": {"cell": {"a": 4.098, "b": 6.768, "c": 8.292}, "sites": [["In", "2a", 0, 0, 0], ["Ge", "2c", 0.5, 0.5, 0], ["F", "2b", 0, 0.5, 0.5], ["F", "4g", 0, 0.307, 0], ["F", "4i", 0, 0, 0.2502]], "relaxed_in": "r²SCAN", "starting_structure": "a guess, made by putting other elements into a known structure and scaling its cell"}, "ground_state": {"method": "r²SCAN", "program": "dft", "energy_above_hull_meV_per_atom": 145, "magnetic_order": "none"}, "notes_on_the_results": {"notes": ["Without the coupling, neither edge is a threefold level that lies clear of the other bands, so no split-off energy is given."]}, "run_times": {"this_property": ["r²SCAN+SOC single point with band energies (7 atoms, 96 k-points, with a search for the band edges over many further k-points): 6 s on 16 vCPUs (AMD EPYC)."]}}